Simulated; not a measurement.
{"title": "The residual resistivity of Pd2Si (Fe2P type) with a long-range order of 0.76", "composition, at.%": {"Si": 33.3, "Pd": 66.7}, "the perfect crystal": "Pd2Si (Fe2P type), P-62m (189)", "series": ["The residual resistivity of Pd2Si (Fe2P type) as it loses its order", "The residual resistivity of silicides with a long-range order of about 0.75"], "method": "The Kubo–Greenwood formula, summed by our own script on the levels and velocities of plane-wave PAW DFT in VASP 6.6.1, in r²SCAN, PBEsol and LDA, all on structures that PBEsol relaxed at 400 eV on 2×2×2 k-points. Each method has one self-consistent run on each cell, on 8 other inequivalent k-points, at 400 eV, with a Gaussian smearing of 0.1 eV and the PBE PAW datasets Si and Pd. These cells have no spin, since PBEsol, begun with parallel moments, had kept none over 0.15 μB by the end of its relaxation, though its iterations can lose weak ones. A periodic cell conducts perfectly by itself, so each one's conductivity, as a mean over directions, was summed with an added scattering rate η of 0.1 to 0.5 eV (a Lorentzian's half width), and fitted to 1/(ρ + aη) + cη. The result is the cells' mean ρ, and the extrapolation is our own. The atoms are at rest, so it leaves out phonons, as well as grain boundaries, surfaces, spin–orbit coupling and localisation beyond the cell.", "structures found by": "Three supercells of different shapes each had 63 Si and 126 Pd sites. In each, 10 random atoms of each element swapped places. The long-range order is 1 less the shares of each element's sites that hold the other, so that 0 is random. Each cell was shaken and relaxed on the learned potential PET-MAD, and PBEsol then relaxed its atoms and its cell. The disorder is frozen in, and wasn't annealed. We didn't calculate whether the crystal would hold so much, or would hold it in this form, so a real film may instead have other defects, clusters or a second phase.", "our tests": "We compared about 680 of our results with about 3 defects for each 100 sites, in PBEsol, with the dilute limit by another method and program, which they needn't match exactly. In hosts with ample carriers, about 530 defects with no spin gave a median of 0.99 times that limit, with four fifths between 0.78 and 1.22 times, and all between 0.3 and 2.5. Another 70 weak scatterers, whose limit is under 5 µΩ·cm, gave 0.8 to 2.3 times, and 34 that were run with spin 0.2 to 1.9. In semimetals and other hosts with few carriers, 46 gave 0.1 to 3.3 times. That leaves out the cases that we call unresolved and ten whose guests lay in another place, and no larger amount was compared. The functionals share these errors, so their spread is no bound on them.", "lab check": "This method narrowly passed its lab check on crystals. r²SCAN (or PBEsol, for three with moments) was off by a factor of 1.32 on average, where our limit for passing is 1.35, against the measured residual resistivities of 21 crystals with 2 to 26% of vacancies or solutes. It gave 0.6 to 1.3 times the measured value, but 3.5 times for one nitride whose perfect crystal is unstable. It put in the right order all ten pairs that differ only in amount, and whose measured values differ by over 20%. None had interstitials or exchanged atoms, and none was of NiAl, TiN, Ru, Mo, Rh or Ir.", "doubts": ["Some of these results are doubtful; see the notes after them."], "results": {"r²SCAN": {"the residual resistivity, in µΩ·cm": 136, "the same from each cell alone, µΩ·cm": [133, 124, 151], "the same from η of 0.2 to 0.6 eV, µΩ·cm": 141, "the same for the perfect crystal, which should give zero, µΩ·cm": 3.5, "states at the Fermi level, per eV and atom": 0.26, "the perfect crystal's states there": 0.18, "energy over the perfect crystal, eV per atom": 0.142}, "PBEsol": {"the residual resistivity, in µΩ·cm": 137, "the same from each cell alone, µΩ·cm": [134, 127, 151], "the same from η of 0.2 to 0.6 eV, µΩ·cm": 143, "the same for the perfect crystal, which should give zero, µΩ·cm": 4.0, "states at the Fermi level, per eV and atom": 0.28, "the perfect crystal's states there": 0.19, "energy over the perfect crystal, eV per atom": 0.148}, "LDA": {"the residual resistivity, in µΩ·cm": 136, "the same from each cell alone, µΩ·cm": [133, 126, 150], "the same from η of 0.2 to 0.6 eV, µΩ·cm": 142, "the same for the perfect crystal, which should give zero, µΩ·cm": 4.0, "states at the Fermi level, per eV and atom": 0.28, "the perfect crystal's states there": 0.19, "energy over the perfect crystal, eV per atom": 0.152}}, "the methods' range, as % of their mean": 1, "each element's rough share of the states at the Fermi level within the atoms' spheres, in r²SCAN, %": {"Si": 14, "Pd": 86}, "the relaxed cells, in PBEsol": {"density, g/cm³": 9.36, "the perfect crystal's density, g/cm³": 9.61, "swelling over the perfect crystal with as many sites, % by volume (unsure by 0.5 points or more)": 2.6, "the largest principal strain of any cell against the perfect crystal, at equal volumes, % (unsure by up to 2 points)": 7.9, "rms move of the atoms from their sites, Å": 0.66, "shortest and typical distance from an atom of the first element to the nearest of the second, Å": {"Si–Si": [2.34, 2.9], "Si–Pd": [2.23, 2.37], "Pd–Pd": [2.56, 2.75]}}, "the first cell": {"vectors, Å": [[-0.051, -11.364, 6.671], [-10.073, 5.674, 6.728], [-10.089, -5.754, -10.049]], "atoms, Å": [["Si", -13.44, -7.66, 0.0], ["Si", -10.2, -9.6, 0.13], ["Si", -13.47, -11.36, 1.59], ["Si", -13.58, -7.71, 3.58], ["Si", -10.19, -9.64, 3.47], ["Si", -13.47, -0.11, -1.49], ["Si", -16.67, -1.73, 0.16], ["Si", -13.53, -3.82, 0.27], ["Si", -16.81, -6.24, 1.67], ["Si", -18.11, -3.72, 1.45], ["Si", -7.01, -7.79, -2.65], ["Si", -13.59, -3.92, 3.09], ["Si", -9.49, -7.18, -3.28], ["Si", -13.07, -3.7, 6.17], ["Si", -6.88, -7.82, 2.51], ["Si", -3.47, -9.63, 3.67], ["Si", -6.84, -11.39, 5.05], ["Si", -10.15, -13.37, -0.37], ["Si", -10.1, -5.55, -5.11], ["Si", -10.26, -2.02, -3.1], ["Si", -7.08, -3.64, -4.06], ["Si", -10.42, -5.72, -1.55], ["Si", -5.54, -5.54, -3.76], ["Si", -7.44, -6.03, -0.91], ["Si", -10.2, -1.99, 0.05], ["Si", -6.78, -3.7, 0.1], ["Si", -10.21, -5.87, 1.79], ["Si", -10.14, -1.76, 3.34], ["Si", -6.53, -3.69, 3.24], ["Si", -10.16, -5.9, 5.06], ["Si", -9.06, -4.14, 3.34], ["Si", -6.42, -3.62, 6.97], ["Si", -10.54, -5.84, 8.31], ["Si", -9.03, -3.66, 6.72], ["Si", -9.93, -1.62, 9.64], ["Si", -18.55, -10.55, 1.4], ["Si", -13.69, -7.71, 6.5], ["Si", -10.18, -9.58, 6.62], ["Si", -13.25, 0.07, 1.98], ["Si", -13.11, 3.52, 3.76], ["Si", -10.04, 1.75, 3.72], ["Si", -4.21, -5.96, -1.88], ["Si", -5.66, -13.01, 3.34], ["Si", -10.49, 4.1, 5.1], ["Si", -3.56, -1.77, 0.36], ["Si", -3.56, -5.91, 2.1], ["Si", -2.83, -4.44, -0.05], ["Si", -3.45, -1.78, 3.57], ["Si", -19.68, -3.68, -1.7], ["Si", -1.7, -3.94, 3.78], ["Si", -13.44, -7.51, -3.43], ["Si", -10.11, -9.67, -3.88], ["Si", -13.33, -11.4, -1.99], ["Si", -6.79, -7.47, 6.2], ["Si", -3.3, -9.48, 6.41], ["Si", -6.8, 0.33, 1.7], ["Si", -13.43, -3.75, -6.68], ["Si", -6.74, 0.09, 5.06], ["Si", -16.64, -1.82, -3.34], ["Si", -13.44, -3.73, -3.43], ["Si", -16.6, -5.53, -1.7], ["Si", -10.09, -13.36, -3.29], ["Si", -10.27, -5.9, -8.35], ["Pd", -8.78, -11.49, -0.1], ["Pd", -15.78, -7.2, -0.22], ["Pd", -12.52, -9.95, -0.09], ["Pd", -10.85, -11.41, 1.75], ["Pd", -14.49, -9.0, 1.71], ["Pd", -11.5, -8.06, 1.77], ["Pd", -8.77, -11.57, 3.66], ["Pd", -16.02, -7.22, 3.6], ["Pd", -12.59, -10.01, 3.45], ["Pd", -10.95, -0.18, -1.42], ["Pd", -14.83, -9.3, 5.04], ["Pd", -11.36, -8.09, 4.98], ["Pd", -12.02, -5.71, 0.22], ["Pd", -9.14, -7.39, -6.73], ["Pd", -15.89, -4.24, 0.31], ["Pd", -14.25, -5.95, 1.81], ["Pd", -14.9, -2.08, 1.98], ["Pd", -6.75, -10.49, -1.29], ["Pd", -11.95, -5.77, 3.42], ["Pd", -16.25, -4.17, 3.0], ["Pd", -14.24, -5.55, 4.82], ["Pd", -8.93, -9.09, -1.89], ["Pd", -14.8, -2.65, 4.88], ["Pd", -6.71, -8.09, 0.07], ["Pd", -6.81, -11.75, 1.82], ["Pd", -12.06, -5.91, 6.48], ["Pd", -9.38, -7.23, 0.07], ["Pd", -4.89, -10.18, 0.53], ["Pd", -13.93, -6.51, 8.6], ["Pd", -8.44, -9.49, 1.81], ["Pd", -4.58, -8.01, 1.92], ["Pd", -11.85, -5.87, 10.42], ["Pd", -9.12, -7.31, 3.41], ["Pd", -5.89, -9.85, 3.49], ["Pd", -4.28, -11.68, 4.99], ["Pd", -8.21, -9.26, 5.12], ["Pd", -4.6, -7.91, 4.99], ["Pd", -6.8, -3.76, -6.35], ["Pd", -15.06, 0.01, 0.28], ["Pd", -12.42, -12.82, -0.14], ["Pd", -9.31, -4.3, -6.91], ["Pd", -7.66, -6.14, -4.68], ["Pd", -11.39, -3.42, -5.06], ["Pd", -8.82, -13.56, 1.7], ["Pd", -12.56, -1.53, -3.26], ["Pd", -9.29, -4.27, -3.14], ["Pd", -11.59, -3.52, -1.52], ["Pd", -7.44, -2.46, -1.9], ["Pd", -5.31, -5.54, 0.27], ["Pd", -12.57, -1.62, 0.36], ["Pd", -9.18, -4.19, -0.2], ["Pd", -7.78, -5.51, 1.73], ["Pd", -11.11, -3.55, 1.91], ["Pd", -8.2, -2.43, 1.81], ["Pd", -5.71, -5.89, 3.38], ["Pd", -12.56, -1.69, 3.5], ["Pd", -7.78, -5.28, 5.14], ["Pd", -10.85, -3.57, 5.0], ["Pd", -7.91, -2.4, 4.99], ["Pd", -10.58, -2.16, 7.44], ["Pd", -5.22, -5.66, 6.63], ["Pd", -12.98, -1.27, 6.63], ["Pd", -7.85, -5.22, 7.98], ["Pd", -12.28, -4.06, 8.38], ["Pd", -7.91, -2.12, 8.28], ["Pd", -16.82, -9.65, 0.08], ["Pd", -14.95, -11.49, -0.33], ["Pd", -2.19, -7.55, 3.24], ["Pd", -9.7, -4.0, 9.61], ["Pd", -16.99, -12.29, 1.24], ["Pd", -1.22, -9.23, 5.15], ["Pd", -18.64, -7.94, 1.5], ["Pd", -8.57, -0.23, 0.04], ["Pd", -15.92, -7.14, 6.38], ["Pd", -12.62, -9.84, 6.79], ["Pd", -10.82, 0.13, 1.86], ["Pd", -14.53, 2.2, 2.11], ["Pd", -11.37, -8.16, 8.65], ["Pd", -8.44, -0.11, 3.46], ["Pd", -12.45, 1.27, 4.03], ["Pd", -10.63, -0.55, 5.24], ["Pd", -4.6, -3.3, -1.37], ["Pd", -10.71, 2.01, 6.18], ["Pd", -8.44, 0.25, 6.86], ["Pd", -5.95, -1.46, 0.31], ["Pd", -1.13, -5.32, 1.77], ["Pd", -4.29, -3.52, 1.99], ["Pd", -1.62, -2.37, 1.87], ["Pd", -3.32, -5.43, 4.4], ["Pd", -18.49, -5.51, -0.18], ["Pd", -5.83, -1.37, 3.19], ["Pd", -10.64, -11.6, -5.29], ["Pd", -4.86, -3.32, 4.99], ["Pd", -11.28, -7.76, -5.0], ["Pd", -8.48, -11.42, -3.45], ["Pd", -15.82, -7.09, -3.31], ["Pd", -12.47, -9.76, -3.59], ["Pd", -10.83, -11.27, -1.92], ["Pd", -14.48, -9.09, -1.83], ["Pd", -11.61, -7.85, -1.69], ["Pd", -1.78, -0.25, -0.09], ["Pd", -9.25, -7.25, 6.75], ["Pd", -5.91, -9.76, 6.58], ["Pd", -4.07, 0.33, 1.58], ["Pd", -8.61, 2.0, 1.78], ["Pd", -4.21, -8.11, 8.16], ["Pd", -6.74, -7.55, 8.57], ["Pd", -11.98, -5.7, -6.69], ["Pd", -9.17, -6.92, 9.92], ["Pd", -5.84, 1.66, 3.4], ["Pd", -14.22, -5.66, -5.07], ["Pd", -8.06, 2.32, 4.95], ["Pd", -14.47, -2.26, -5.12], ["Pd", -11.96, -5.62, -3.41], ["Pd", -19.13, -1.6, -3.14], ["Pd", -15.81, -4.08, -3.5], ["Pd", -14.11, -5.37, -1.63], ["Pd", -17.46, -3.2, -1.59], ["Pd", -14.67, -2.31, -1.47], ["Pd", -16.87, -9.65, 2.89], ["Pd", -15.08, -11.48, 3.35], ["Pd", -2.34, -7.09, 6.43], ["Pd", -19.4, -10.08, 3.54], ["Pd", -17.3, -0.16, -1.57], ["Pd", -11.64, -14.96, -1.84], ["Pd", -8.19, -13.66, -1.78]]}, "notes_on_the_results": {"doubts": ["In our other runs, in r²SCAN, this crystal distorted easily beside a defect, so part of the value may come from the host's own distortion.", "In the relaxation up to 30% of a cell's atoms on sites moved by over 0.6 Å, so the lattice has partly rebuilt itself, and the name says only how it began.", "A cell changed its shape by 8%, which a film's surroundings might not allow.", "A relaxation stopped early, with forces of up to 0.14 eV/Å and pressures of up to 0.2 GPa."]}, "run_times": ["relaxations with the learned potential PET-MAD, and not DFT, 4 runs (189 atoms): 47 to 1,135 s each on 4 vCPUs (AMD EPYC).", "PBEsol test for moments, in VASP, 4 runs (189 atoms): 1,022 to 1,687 s each on 32 vCPUs (AMD EPYC).", "PBEsol relaxation, in VASP, 7 runs (189 atoms): 783 to 7,014 s each on 32 vCPUs (AMD EPYC).", "r²SCAN single point with optical matrix elements, in VASP, 6 runs (189 atoms): 1,874 to 2,902 s each on 32 vCPUs (AMD EPYC, Intel Xeon).", "PBEsol single point with optical matrix elements, in VASP, 6 runs (189 atoms): 1,007 to 1,602 s each on 32 vCPUs (AMD EPYC).", "LDA single point with optical matrix elements, in VASP, 6 runs (189 atoms): 772 to 1,864 s each on 32 vCPUs (AMD EPYC, Intel Xeon)."]}